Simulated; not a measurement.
{"series": "CCN* → CN* + C*, on the clean faces of conductors", "what_changes": "the face", "about": "These values are gathered from the members' own records, and the series may have further members that aren't given here. A pair of members is compared in the methods that have both. The methods disagree on it if two put it in opposite orders, each by more than any stated margin, and it's otherwise too close to tell if one is within that margin. Signs are counted likewise. A percentage is null where the mean size is within the margin. Agreement between methods doesn't show that they're right.", "quantities": [{"quantity": "the reaction's energy, in eV", "methods_and_checks": ["Plane-wave PAW DFT. rev-vdW-DF2 made the structures and vibrations, from starts that learned potentials proposed, and r²SCAN+rVV10, optB88-vdW and RPBE are single points on those structures. optB88-vdW is close kin to rev-vdW-DF2, so their agreement shows little, and RPBE has no dispersion, so it binds large fragments too weakly. A star marks what is adsorbed. Each fragment is alone in its cell on a clean face, where a film that grows is crowded and rough. Energies are electronic, with no zero-point energy unless they say so. Against 9 binding energies of H, O and small molecules on Ru, Rh and Ir, derived from measurements, the mean absolute error was 0.33 eV (29% of the mean size) in rev-vdW-DF2, 0.49 (43%) in r²SCAN+rVV10, 0.33 (29%) in optB88-vdW and 0.29 (25%) in RPBE. In rev-vdW-DF2, all of them were too strong. RPBE's error is mostly that of NH₃ and two alkanes, which it binds too weakly or not at all. In rev-vdW-DF2, 7 differences between them of over 0.2 eV (0.61 on average) were 25% off, and 100% had the right sign. So rev-vdW-DF2 missed our pass mark (0.2 eV and 25%, with differences under 50% off and 85% right in sign). Trends between faces are barely tested. No measured case had a halogen, a precursor or a large ligand, or was on Mo or a compound. No measured case had B, Si, P, a bare cluster or a C–C scission, and the error in an energy of formation grows with each atom."], "members": [{"member": "Al₃Sc(111)", "note": "C* has an atom of C sunk below the slab's outer ones, and lies 0.60 eV in rev-vdW-DF2 under its lowest pose without that. Sites under a face weren't sought, so another face's or fragment's may have been missed. CN* moves an atom of the slab by 0.82 Å, so it doesn't simply lie on the face as that was cut.", "rev-vdW-DF2": -0.1, "r²SCAN+rVV10": -0.03, "optB88-vdW": -0.2, "RPBE": 0.43}, {"member": "Al₃Ta(110)", "rev-vdW-DF2": 1.24, "r²SCAN+rVV10": 1.26, "optB88-vdW": 1.24, "RPBE": 1.42}, {"member": "Al₃Ti(110)", "rev-vdW-DF2": 1.23, "r²SCAN+rVV10": 1.41, "optB88-vdW": 1.19, "RPBE": 1.38}, {"member": "C54-TiSi₂(111)", "note": "CCN* moves an atom of the slab by 0.76 Å, so it doesn't simply lie on the face as that was cut. C* moves an atom of the slab by 1.31 Å, so it doesn't simply lie on the face as that was cut. CN* moves an atom of the slab by 0.82 Å, so it doesn't simply lie on the face as that was cut.", "rev-vdW-DF2": 0.46, "r²SCAN+rVV10": 0.58, "optB88-vdW": 0.47, "RPBE": 0.51}, {"member": "CoAl(110)", "rev-vdW-DF2": -0.75, "r²SCAN+rVV10": -1.06, "optB88-vdW": -0.67, "RPBE": -0.23}, {"member": "CoSi(100)", "note": "C* moves an atom of the slab by 0.83 Å, so it doesn't simply lie on the face as that was cut.", "rev-vdW-DF2": 0.6, "r²SCAN+rVV10": 0.67, "optB88-vdW": 0.57, "RPBE": 0.74}, {"member": "CoSi₂(111)", "note": "C* moves an atom of the slab by 1.04 Å, so it doesn't simply lie on the face as that was cut.", "rev-vdW-DF2": 0.77, "r²SCAN+rVV10": 0.67, "optB88-vdW": 0.8, "RPBE": 0.97}, {"member": "CsCl-type RuSi(110)", "rev-vdW-DF2": 0.26, "r²SCAN+rVV10": 0.14, "optB88-vdW": 0.31, "RPBE": 0.62}, {"member": "Ir(111)", "rev-vdW-DF2": 0.16, "r²SCAN+rVV10": -0.1, "optB88-vdW": 0.25, "RPBE": 0.46}, {"member": "Ir(211)", "rev-vdW-DF2": -0.61, "r²SCAN+rVV10": -0.76, "optB88-vdW": -0.48, "RPBE": -0.49}, {"member": "IrAl(110)", "rev-vdW-DF2": 0.03, "r²SCAN+rVV10": -0.2, "optB88-vdW": 0.05, "RPBE": 0.32}, {"member": "IrSi(011)", "rev-vdW-DF2": 0.74, "r²SCAN+rVV10": 0.68, "optB88-vdW": 0.76, "RPBE": 0.61}, {"member": "MnP-type RhSi(011)", "rev-vdW-DF2": 0.69, "r²SCAN+rVV10": 0.61, "optB88-vdW": 0.61, "RPBE": 0.3}, {"member": "Mo₃Si(110)", "rev-vdW-DF2": 0.94, "r²SCAN+rVV10": 1.06, "optB88-vdW": 1.02, "RPBE": 1.03}, {"member": "NbSi₂(10-12)", "note": "CCN* moves an atom of the slab by 1.07 Å, so it doesn't simply lie on the face as that was cut.", "rev-vdW-DF2": 0.63, "r²SCAN+rVV10": 0.76, "optB88-vdW": 0.66, "RPBE": 0.6}, {"member": "NiAl(110)", "rev-vdW-DF2": -0.16, "r²SCAN+rVV10": -0.47, "optB88-vdW": -0.11, "RPBE": 0.35}, {"member": "NiSi(111)", "note": "C* moves distant atoms of the slab by up to 0.46 Å, so its energy may include a change of the face itself.", "rev-vdW-DF2": 0.6, "r²SCAN+rVV10": 0.54, "optB88-vdW": 0.61, "RPBE": 0.56}, {"member": "NiSi₂(111)", "rev-vdW-DF2": 1.17, "r²SCAN+rVV10": 1.45, "optB88-vdW": 1.0, "RPBE": 0.86}, {"member": "Pt(111)", "rev-vdW-DF2": 0.31, "r²SCAN+rVV10": -0.02, "optB88-vdW": 0.45, "RPBE": 0.75}, {"member": "PtSi(011)", "rev-vdW-DF2": 0.99, "r²SCAN+rVV10": 1.04, "optB88-vdW": 1.0, "RPBE": 0.85}, {"member": "Rh(111)", "rev-vdW-DF2": -0.09, "r²SCAN+rVV10": -0.38, "optB88-vdW": 0.04, "RPBE": 0.32}, {"member": "Rh(211)", "rev-vdW-DF2": -1.11, "r²SCAN+rVV10": -1.28, "optB88-vdW": -0.97, "RPBE": -0.98}, {"member": "RhAl(110)", "rev-vdW-DF2": 0.29, "r²SCAN+rVV10": 0.17, "optB88-vdW": 0.36, "RPBE": 0.72}, {"member": "Ru(0001)", "rev-vdW-DF2": -0.72, "r²SCAN+rVV10": -0.97, "optB88-vdW": -0.58, "RPBE": -0.34}, {"member": "Ru(10-15)", "rev-vdW-DF2": -0.79, "r²SCAN+rVV10": -0.79, "optB88-vdW": -0.67, "RPBE": -0.66}, {"member": "RuAl(100)", "rev-vdW-DF2": 0.82, "r²SCAN+rVV10": 1.02, "optB88-vdW": 0.73, "RPBE": 0.49}, {"member": "TaSi₂(10-12)", "note": "CCN* moves an atom of the slab by 0.92 Å, so it doesn't simply lie on the face as that was cut. C* moves an atom of the slab by 0.83 Å, so it doesn't simply lie on the face as that was cut. CN* moves an atom of the slab by 1.36 Å, so it doesn't simply lie on the face as that was cut.", "rev-vdW-DF2": 0.68, "r²SCAN+rVV10": 0.78, "optB88-vdW": 0.61, "RPBE": 0.75}, {"member": "tetragonal MoSi₂(112)", "note": "C* moves distant atoms of the slab by up to 0.43 Å, so its energy may include a change of the face itself.", "rev-vdW-DF2": 1.03, "r²SCAN+rVV10": 1.13, "optB88-vdW": 0.87, "RPBE": 0.81}, {"member": "tetragonal WSi₂(112)", "note": "C* moves distant atoms of the slab by up to 0.41 Å, so its energy may include a change of the face itself.", "rev-vdW-DF2": 0.89, "r²SCAN+rVV10": 0.98, "optB88-vdW": 0.73, "RPBE": 0.67}, {"member": "γ-TiAl(110)", "rev-vdW-DF2": 0.19, "r²SCAN+rVV10": 0.16, "optB88-vdW": 0.08, "RPBE": 0.25}, {"member": "δ-Ni₂Si(100)", "rev-vdW-DF2": -0.22, "r²SCAN+rVV10": -0.39, "optB88-vdW": -0.15, "RPBE": -0.09}, {"member": "θ-CuAl₂(001)", "note": "CN* moves an atom of the slab by 0.77 Å, so it doesn't simply lie on the face as that was cut.", "rev-vdW-DF2": 0.94, "r²SCAN+rVV10": 0.87, "optB88-vdW": 0.85, "RPBE": 0.88}]}, {"quantity": "the barrier, as the rise from the reactants to the highest of them, the top and the products, in eV"}]}